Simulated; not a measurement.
{"formula": "Rb2SiSe2S", "space_group": "C2/m", "property": "spin–orbit splittings at the band edges", "method": {"name": "r²SCAN with spin–orbit coupling", "program": "dft", "known_error": "In our tests on 11 semiconductors with no atom heavier than tellurium, r²SCAN's split-off energies were typically 5% under the measured ones (in Carrier and Wei, arXiv:cond-mat/0403409), while its gaps are usually too narrow, and its spin splittings have had only one test against measurement (Sakano et al., arXiv:1205.3005)."}, "notes": ["The bands, and so the gap, were made self-consistent with spin–orbit coupling, with no atom moved.", "The crystal has an inversion, which with time reversal keeps every level twofold, so no band's spins are split.", "Coordinates of k are in the reciprocal axes of the conventional cell.", "The remaining notes are on the crystal's structure and ground state.", "The gap in r²SCAN+rVV10 is typically 20 to 30% too narrow, by our tests."], "structure": {"cell": {"a": 13.671, "b": 6.968, "c": 9.832, "beta": 125.86}, "sites": [["Rb", "4i", 0.0814, 0, 0.3564], ["Rb", "4i", 0.2976, 0, 0.1838], ["Si", "4i", 0.3881, 0, 0.825], ["Se", "4i", 0.2069, 0, 0.7744], ["Se", "4i", 0.3926, 0, 0.6033], ["S", "4g", 0, 0.267, 0]], "relaxed_in": "r²SCAN+rVV10", "starting_structure": "a calculated one, made by putting other elements into a structure from the Materials Project or the Crystallography Open Database and relaxing it with the learned potential PET-OMat"}, "values": {"r²SCAN_gap_without_the_coupling_eV": 2.88, "r²SCAN_gap_with_the_coupling_eV": 2.87, "valence_top_at": "zone-boundary point k = (1, 0, −0.5)", "conduction_bottom_at": "zone-boundary point k = (1, 0, −0.5)", "valence_spin_splitting_meV": 0, "valence_spin_splitting_coefficient_α_eV_Å": 0, "conduction_spin_splitting_meV": 0, "conduction_spin_splitting_coefficient_α_eV_Å": 0}, "ground_state": {"method": "r²SCAN+rVV10", "program": "dft", "energy_above_hull_meV_per_atom": 0, "magnetic_order": "none"}, "notes_on_the_results": {"notes": ["Without the coupling, neither edge is a threefold level that lies clear of the other bands, so no split-off energy is given."]}, "run_times": {"this_property": ["r²SCAN single point, 2 runs (12 atoms): 8 s (30 k-points) and 24 s (108 k-points) on 4 vCPUs.", "r²SCAN single point with band energies (12 atoms, 30 k-points, bands at 62 k-points): 9 s on 16 vCPUs (AMD EPYC).", "r²SCAN single point with band energies (12 atoms, 30 k-points, bands at 10 k-points): 8 s on 4 vCPUs (AMD EPYC).", "r²SCAN+SOC single point with band energies (12 atoms, 30 k-points, with a search for the band edges over many further k-points): 14 s on 16 vCPUs (AMD EPYC).", "Together these used 8.8 vCPU-minutes."]}}